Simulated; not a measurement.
{"formula": "Zn2(O2)F4", "space_group": "C2/m", "property": "band gap", "method": {"name": "HSE06, without phonons or spin–orbit coupling", "program": "dft", "known_error": "We have no test on such magnets, and in our tests on 44 magnetic insulators of 3d metals HSE06 missed the measured gap by 0.7 eV on average."}, "notes": ["Whether the gap is direct is judged in the zone of the magnetic cell, which is twice as large as the crystal's primitive cell and folds its bands.", "The remaining notes are on the crystal's structure and ground state.", "r²SCAN+rVV10 can choose the wrong magnetic order, or give one to a crystal that really has none."], "caution": "The crystal's structure or ground state is in some doubt; see the notes after the results.", "values": {"band_gap_eV": 4.71, "gap_type": "indirect", "least_direct_gap_eV": 4.86, "sizes_of_the_largest_moments_within_atomic_spheres_μB": {"O": 0.57}}, "structure": {"cell": {"a": 5.416, "b": 3.12, "c": 12.095, "beta": 99.32}, "sites": [["Zn", "4i", 0.1059, 0, 0.3313], ["O", "4i", 0.0048, 0, 0.9509], ["F", "4i", 0.1986, 0, 0.5891], ["F", "4i", 0.41, 0, 0.2509]], "relaxed_in": "r²SCAN+rVV10", "starting_structure": "a calculated one from the Alexandria database"}, "ground_state": {"method": "r²SCAN+rVV10", "program": "dft", "energy_above_hull_meV_per_atom": 71, "band_gap_eV": 2.82, "magnetic_order": "antiferromagnetic"}, "notes_on_the_results": {"notes": ["The remaining notes are on the crystal's structure and ground state.", "In its magnetic order, a distortion strains the crystal by up to 0.2% and shifts atoms by up to 0.08 Å, which is averaged out in the structure that is given."]}, "run_times": {"this_property": ["HSE06 single point with band energies (16 atoms, 40 k-points, bands at 9 k-points, spin-polarised): 18 s on 16 vCPUs (AMD EPYC)."]}}